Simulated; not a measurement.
{"film": "amorphous In–W–Zn oxide (In:W:Zn = 3:1:2)", "defect": "one added H", "series": "Added H atoms in amorphous In–W–Zn oxide (In:W:Zn = 3:1:2), from site to site", "method": "Plane-wave PAW DFT in our DFT code, at the one k-point (¼, ¼, ¼) and at the film's own fixed lattice. r²SCAN found the structures, with the middle of a smooth cutoff at 330 eV in the searches and then at 540 eV. HSE06, DD-PBE0 and HISS are single points at those structures, at 510 eV. DD-PBE0 has 1/ε∞ = 0.254 of exact exchange, by the film's calculated ε∞, and HISS is a double range-separated hybrid. An even number of electrons was relaxed without spin, and then tested for a lower magnetic state in r²SCAN, but in the hybrids' single points only at saddles with a narrow gap, and where W has about a fifth or more of r²SCAN's highest filled level. \"HSE06, relaxed\" is no single point, but has each structure converged again in HSE06. At each charge DFT relaxed starting structures about the site, and for a full shell that stayed there a learned potential proposed more. The lowest form at the site was taken, which needn't be the lowest in the cell. Where hops were searched, it then settled, step by step, into any lower minimum that it reaches with its electrons kept, either over less than 0.2 eV or, if that minimum is no hop away, by a way no higher than its lowest hop. Values are for the settled form unless they say otherwise. No search was made for single electrons on one or two W ions, which r²SCAN may not hold. H was searched throughout one sphere, of radius 3.5 Å about an O, so its forms lie at different places. At +1 it's a hydroxyl. At −1 it was searched as H⁻ on metal, and separately as a hydroxyl beside two electrons that metals trap within 4.2 Å of the H, and a level takes the lower of those in each method unless it says otherwise. That second search mostly began by drawing two metals together as the O between them made way, or by making room for a lone pair on any Sn, Sb or Ge. It had no learned potential, hops or settling, so how fast its form arises is unknown, and charge 0 wasn't started from it. A formation energy has the Fermi level at the conduction edge, counts O from ½O₂ and H from ½H₂ at rest, and has Kumagai and Oba's correction for a charge's images. A level (q/q′) is the Fermi level at which those charges tie. Levels are counted from the same method's conduction edge in the perfect cell, with its atoms at rest, so a negative one is in the gap and a positive one in the band. That edge is at Γ, from a 2×2×2 mesh. Electrons that spread over more than a quarter of the atoms are the band's, and give no value. Atoms' shares and charges, lengths and harmonic wavenumbers are r²SCAN's. A free energy adds the ideal gas and three modes for each atom that comes or goes, and no other change in the film's vibrations or edges. To see whether the glass itself had relaxed, each full shell's form was undone, with any missing O put back in the best of up to 25 holes. A form one hop away wasn't, and may include such a gain. It's the end of one of the lowest few hops, and others may end lower. A metal counts as bonded to O and to H within 2.65 and 2.45 Å for In, 2.55 and 2.25 Å for W and 2.5 and 2.25 Å for Zn. A bond to O is broken or made if it passes that by 0.15 Å on both sides. Coordinates are in Å from the O, the vacant site, the H or the middle of two H.", "film's_making": "The film is modelled by 6 cubic and periodic cells of 155 atoms, with no surface and no hydrogen of their own. They're fully oxidised (In at +3, W at +6, Zn at +2), so no cation dopes them, and they have no carriers. A learned potential cooled each from a melt, at 30 K/ps from 1,900 to 700 K, at no pressure. Its cations began mixed at random, and cells so small can't show whether they would separate. r²SCAN relaxed the cells to zero pressure, though a cube keeps a shear stress, mostly of 1 to 2 GPa, and aged them: it put a vacancy (neutral, and +2) or a proton at each O, or a hydride beside each metal atom, relaxed, undid that and relaxed again, and kept forms that were over 0.04 eV lower with no O–O or metal–metal bond. A wider search can still find lower ones. A sputtered or ALD film isn't made so, and its structure may differ.", "known_errors": "A random sample of defects was repeated, across some tens of amorphous oxides of In or Sn with various other cations. At the same structures, 34 r²SCAN levels differed in VASP by 0.03 eV, and 70 formation energies by 0.05 (root mean squares; 2 and 4% of the gap). From each method's conduction edge, 136 levels lay on average 0.53 eV higher in r²SCAN than in the RPA with G₀W₀'s edge, and 0.38 higher in HSE06 (20 and 14% of G₀W₀'s gap). DD-PBE0's and HISS's differed from the RPA's by 2 and 4% of it (root mean squares), though their gaps are 19 and 23% wider. None of those was a one-electron level, or that of a hydroxyl's own search. At 16 sites in ten oxides with other cations than In, Ga and Zn, about 50% more starts were added to r²SCAN's search for a hydroxyl at −1. Fourteen kept their energy within 0.05 eV. One came out 0.09 eV higher, and one 0.74 lower, which lowers its level by about a third of r²SCAN's gap. The following tests are of the same methods in amorphous In–Ga–Zn oxides. At 34 sites r²SCAN's search was repeated with twice the effort and another seed. Of their 60 forms, 49 kept their energy within 0.05 eV. Seven came out lower, by up to 0.4 eV (about 30% of r²SCAN's gap), and four higher, by up to 0.75. Forms in five compositions were relaxed again in cells eight times as large, in r²SCAN at the lower cutoff and with no new search. Some bare vacancies then gave their electrons to the band, and fell by 0.4 to 1.5 eV (30% of r²SCAN's gap or more), so the small cell can hold forms that a film wouldn't. They were all three neutral ones whose filled level lay within 0.3 eV of the conduction edge, three of 13 from there to 0.7, and seven of nine at +1 within 0.6, but none of 13 deeper forms. With electrons kept at the defect, 39 levels moved by 0.05 eV (root mean square; 4% of that gap), and 81 formation energies by 0.06, but 20 others, in which more than five atoms move over 0.5 Å, by 0.18 (15%). Those tests were made before the hydroxyl was searched at −1. With about twice the starts its energy stayed within 0.05 eV at 17 of 24 sites, fell at six, by up to 0.3 eV (about 25% of r²SCAN's gap), and rose at one, by 0.4. A site then also starts from the whole cell's other minima, which lowered about one in eight, by a median of 0.3 eV and up to 1.2. Others may be missed by as much. In cells eight times as large, 20 forms with two electrons trapped beside one H were relaxed again too. Five of the nine whose filled level lay over r²SCAN's conduction edge or within 0.3 eV of it gave them to the band, but none of 11 deeper ones. With their electrons kept, their levels moved by 0.05 eV (root mean square; 3% of r²SCAN's gap). With the hydroxyl, 13 r²SCAN levels differed in VASP by 0.02 eV (2% of the gap), and 11 lay on average 0.57 eV over the RPA's, HSE06's 0.36 over, DD-PBE0's 0.04 under and HISS's 0.06 over (19, 12, 1 and 2% of G₀W₀'s gap). The correction for images puts its whole charge at the H, which by a model of two point charges lowers its level by about 0.02 eV.", "lab_check": "Nothing that this method gives for defects in this film has been checked against measurements. Against six measured amorphous oxides with Sn or Mg, HSE06's gaps were on average 31% too narrow, and HISS's and DD-PBE0's 12 and 15% off (root mean squares). What follows is of the same method in oxides of In, Ga and Zn alone. We found no measured thermodynamic level or formation energy of this defect in an amorphous film, so those and their trends with composition are unchecked. r²SCAN and HSE06 make H a shallow donor in crystalline ZnO, In₂O₃ and β-Ga₂O₃, as H or muonium is observed to be, while DD-PBE0 and HISS put its (+1/−1) level 0.3 eV under β-Ga₂O₃'s conduction edge. In dense amorphous InGaZnO₄ each method makes the lowest H⁺ stabler than the lowest H⁻ up to the conduction edge, in all eight cells, and in HSE06 no neutral atom was stable at any of 58 sites, as measured carriers and muons imply. A hydroxyl beside two trapped electrons, which was searched after that check, is stabler than the cell's lowest H⁺ at the edge in one of them in DD-PBE0 and HISS, and in none in r²SCAN or HSE06. With no bar set, H⁻'s filled level there (at the 50 or so sites where it stood out from the valence band) was on average 27% shallower in HSE06 than a measured state that grows with H but may be OH's, and 3 to 6% deeper in HISS and DD-PBE0. Five of hydrogen's harmonic wavenumbers in crystalline ZnO and In₂O₃ were 5.3% from measured ones in r²SCAN (root mean square, with the stretches' anharmonicity taken out), which just misses our bar of 5%. HSE06's gap of amorphous InGaZnO₄ is 21% under measured ones, and DD-PBE0's and HISS's are 8 to 9% over.", "cell": {"atoms": "In30 W10 Zn20 O95", "side_Å": 12.83, "film's_density_g/cm³": 6.67}, "site": "cell 1, site 86, an O that was chosen at random, apart from its cell's others", "cell's_gap_eV": {"r²SCAN": 1.93, "HSE06": 3.01, "DD-PBE0": 3.77, "HISS": 3.9, "HSE06, relaxed": 3.03}, "calculated_static_permittivity_in_the_correction": 18.7, "charges": [{"charge": "+1", "starting_structures": "56, of which 10 went to another place or bonding", "hydrogen_is": "a hydroxyl", "hydrogen": [{"nearest_O_Å": 0.975, "next_O_Å": 2.01, "between_those_O_Å": 2.91, "nearest_O's_metals": "Zn at 2.01 Å (4 O), In at 2.27 Å (6 O), In at 2.39 Å (5 O)", "Bader_charge_e": 0.6}], "from_the_chosen_site_Å": 2.81, "film's_change": {"furthest_move": "Zn by 0.25 Å"}, "atoms_within_3.5_Å_xyz": "H 0.00 0.00 0.00; O 0.46 -0.86 0.06; O -0.17 1.89 -0.68; Zn 2.11 -0.31 1.06; O -1.50 -0.30 1.96; In -0.14 -1.73 -2.09; In -0.81 -2.23 1.34; O -0.64 0.15 -2.67; O -2.84 -0.15 -0.39; O 2.04 1.82 0.90; In -2.04 1.38 -1.78; W 1.15 2.96 -0.18; O -1.22 -3.03 -0.81; W -3.04 0.39 1.40", "H's_wavenumbers_cm⁻¹": [3591, 1020, 706], "formation_energy_eV": {"r²SCAN": -0.48, "HSE06": -0.32, "DD-PBE0": 0.02, "HISS": -0.03, "HSE06, relaxed": -0.3}, "of_which_the_images'_correction_in_r²SCAN_eV": 0.09, "to_add_for_a_free_energy_eV": {"for its H, against 0.05 bar of H₂": {"100 °C": 0.45, "250 °C": 0.57}}}, {"charge": "0", "searched_without": "any start from the hydroxyl beside trapped electrons, which with one electron may be a form too, and the lowest", "starting_structures": "2, of which 1 trapped their charge elsewhere in the film and 1 gave electrons to the conduction band", "no_form": "r²SCAN found none here, and the hybrids weren't tried."}, {"charge": "−1", "searched_as": "H⁻ on metal", "starting_structures": "45, of which 8 went to another place or bonding and 3 gave electrons to the conduction band", "hydrogen_is": "H on metal", "hydrogen": [{"nearest_O_Å": 2.175, "its_metals": "In at 1.71 Å (5 O), W at 2.04 Å (5 O)", "Bader_charge_e": -0.39}], "from_the_chosen_site_Å": 3.33, "film's_change": {"furthest_move": "O by 0.83 Å", "move_over_0.5_Å": "2 O", "bonds_broken": "1 In–O", "bonds_made": "1 Zn–O"}, "atoms_within_3.5_Å_xyz": "H 0.00 0.00 0.00; In 0.14 -0.01 -1.71; W -1.03 -1.10 1.38; O -0.75 0.58 1.96; O -1.18 -2.16 -0.20; O -0.13 2.42 -0.92; O 0.51 -1.78 1.90; O 2.34 0.66 -1.21; O -2.84 -0.09 0.32; O -1.66 -0.47 -2.70; Zn -2.79 1.84 0.10; O 1.34 -1.24 -2.82; O 2.50 -2.38 -0.06", "H's_wavenumbers_cm⁻¹": [1931, 927, 459], "highest_filled_Kohn–Sham_level_with_over_8%_on_H,_where_near_or_over_the_valence_edge_eV": {"HSE06, relaxed": -3.09}, "formation_energy_eV": {"r²SCAN": 0.43, "HSE06": 0.18, "DD-PBE0": -0.18, "HISS": -0.36, "HSE06, relaxed": 0.15}, "of_which_the_images'_correction_in_r²SCAN_eV": 0.09, "a_lower_form_one_hop_away": {"hop": "from H on metal to a hydroxyl", "barrier_in_r²SCAN_eV": 1.02, "formation_energy_eV": {"r²SCAN": 0.2, "HSE06": -0.1, "DD-PBE0": -0.43, "HISS": -0.44, "HSE06, relaxed": -0.13}}, "to_add_for_a_free_energy_eV": {"for its H, against 0.05 bar of H₂": {"100 °C": 0.32}}}, {"charge": "−1", "searched_as": "a hydroxyl beside two trapped electrons", "starting_structures": "98, of which 24 gave electrons to the conduction band, 8 trapped their charge elsewhere in the film and 6 went to another place or bonding", "hydrogen_is": "a hydroxyl", "hydrogen": [{"nearest_O_Å": 0.987, "next_O_Å": 1.82, "between_those_O_Å": 2.81, "nearest_O's_metals": "In at 2.12 Å (6 O), In at 2.13 Å (6 O)", "Bader_charge_e": 0.61}], "trapped_electrons": {"of_the_highest_filled_level": "In with 3 O has 38% (and gains 1.04 e)"}, "from_the_chosen_site_Å": 2.0, "film's_change": {"furthest_move": "In by 1.61 Å", "move_over_0.5_Å": "1 In, 4 O and 1 Zn", "bonds_broken": "8 In–O and 1 Zn–O", "bonds_made": "2 In–O, 1 W–O and 2 Zn–O"}, "atoms_within_3.5_Å_xyz": "H 0.00 0.00 0.00; O -0.95 0.19 -0.19; O 1.79 -0.28 0.18; In -1.15 -0.09 -2.29; In -2.19 -0.66 1.31; In 1.69 0.59 2.14; O 1.23 2.51 -0.73; O 1.12 -0.30 -2.71; O -0.62 -1.33 2.58; In 2.45 0.95 -1.40; In 2.50 -2.17 0.67; O -2.00 -2.68 0.62", "H's_wavenumbers_cm⁻¹": [3295, 1148, 772], "trapped_electrons'_Kohn–Sham_level_eV": {"r²SCAN": -0.54, "HSE06": -1.09, "DD-PBE0": -1.8, "HISS": -1.56, "HSE06, relaxed": -1.15}, "formation_energy_eV": {"r²SCAN": 0.05, "HSE06": -0.3, "DD-PBE0": -0.64, "HISS": -0.64, "HSE06, relaxed": -0.32}, "of_which_the_images'_correction_in_r²SCAN_eV": 0.08, "relaxed_at_+1,_in_r²SCAN_at_the_lower_cutoff": {"over_the_form_given_at_+1_eV": 1.13, "film's_furthest_atom_from_its_first_place_Å": 1.89}}], "level_(+1/−1)_from_the_conduction_edge_eV": {"r²SCAN": 0.27, "HSE06": 0.01, "DD-PBE0": -0.33, "HISS": -0.31, "HSE06, relaxed": -0.01}, "that_level_with_each_form_at_−1_eV": {"searched as H⁻ on metal": {"r²SCAN": 0.45, "HSE06": 0.25, "DD-PBE0": -0.1, "HISS": -0.17, "HSE06, relaxed": 0.22}, "searched as a hydroxyl beside two trapped electrons": {"r²SCAN": 0.27, "HSE06": 0.01, "DD-PBE0": -0.33, "HISS": -0.31, "HSE06, relaxed": -0.01}}, "that_level_with_the_lower_forms_one_hop_away_eV": {"r²SCAN": 0.27, "HSE06": 0.01, "DD-PBE0": -0.33, "HISS": -0.31, "HSE06, relaxed": -0.01}, "stable_charge_at_the_conduction_edge,_before_any_hop": {"r²SCAN": "+1", "HSE06": "+1", "DD-PBE0": "−1", "HISS": "−1", "HSE06, relaxed": "−1"}, "those_methods_agree_on_it": false, "note_on_the_runs": "A run of rough relaxations has up to four, with the time of all and the steps of the longest.", "run_times": ["rough r²SCAN relaxations of a search, in our DFT code, 59 runs (155 to 156 atoms): 112 to 3,149 s each on 4 vCPUs (AMD EPYC, Intel Xeon).", "relaxations with a learned potential, and not DFT, 2 runs (156 atoms): 6 to 7 s each on one shared H100.", "r²SCAN relaxation and single point, in our DFT code, 4 runs (155 to 156 atoms): 338 to 1,000 s each on 8 vCPUs (Intel Xeon).", "single points in HSE06, DD-PBE0, HISS, with the search for lower states, in our DFT code, 3 runs (156 atoms): 799 to 1,386 s each on 16 vCPUs (AMD EPYC, Intel Xeon).", "HSE06 relaxation and single point, in our DFT code, 2 runs (156 atoms): 522 to 531 s each on 16 vCPUs (AMD EPYC).", "r²SCAN force constants by finite differences, in our DFT code, 3 runs (156 atoms): 163 to 655 s each on 8 vCPUs (AMD EPYC, Intel Xeon).", "the molecule H₂ in each method, in our DFT code (2 atoms): 42 s on one H200.", "HSE06 relaxation and single point, in our DFT code, 2 runs (155 to 156 atoms): 24 to 25 s each on one H100.", "single points in HSE06, DD-PBE0, HISS, with the search for lower states, in our DFT code (155 atoms): 58 s on one H100.", "single points in r²SCAN, HSE06, DD-PBE0, HISS, with the search for lower states, in our DFT code (155 atoms): 127 s on one H100.", "single points in HSE06, with the search for lower states, in our DFT code (155 atoms): 38 s on one H100."]}